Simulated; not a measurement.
{"title": "Diffusion of In through Pd₂Si, by Pd vacancies", "series": ["Guests in Pd₂Si, on the Pd site", "In in silicides, on a metal's site"], "method": "Plane-wave PAW DFT in our DFT code, in a neutral periodic cell of the ideal crystal, of fixed size, at 0 K, with no zero-point energy or spin–orbit coupling. The learned potential PET-OMat-S 1.0 proposed starting structures, and gives none of the values. r²SCAN relaxed them with quicker settings: a 2×2×2 k-mesh, a smearing of 0.2 eV, coarser grids, larger cores for a host's late metals, and plane waves that fade out around 390 eV. r²SCAN's energies are single points at those structures, on a 6×6×5 mesh (interpolated from a coarser one) with that cutoff at 390 eV and a search for lower electronic and magnetic states, and are extrapolated from a smearing of 0.1 eV to none. PBEsol, RPBE and optB86b-vdW gave single points on the coarse mesh, with spin only where r²SCAN has moments and with those structures stretched to each one's own lattice, and take r²SCAN's correction for the mesh.", "search": "The potential found 24 forms and tried 104 paths between them. r²SCAN then made 21 relaxations, screened the saddles that could matter by single points, and made 8 climbing-image elastic bands, from bent starts. No saddle's vibrations were calculated. The search allows one vacancy, within 5.1 Å of the guest, and at most one host atom on a wrong site, so it leaves out clusters of vacancies. This is diffusion through the perfect lattice, while in a real film grain boundaries are often much faster.", "definitions": "The migration barrier is the highest saddle of the lowest path found on which the guest can travel without end, over the defect's lowest form. The pair has to travel as a whole, so the vacancy must also get round the guest, or leave it and come back. A binding energy is positive where the two attract. The activation energies are the highest saddle over the lone guest on its site, with and without the cost of making the vacancy, and hold at low temperature while few guests are paired. But where a vacancy costs less than the binding energy, most guests on these sites are paired in equilibrium, so the one with equilibrium vacancies counts from the pair, and equals the migration barrier. Clusters aren't allowed for. A guest that prefers another sort of site has to pay that difference too. A removed host atom goes to a reservoir at either of two limits. Each is where the host meets that pure element (face-centred cubic Pd; diamond-cubic Si) or, if that comes first, where the other element's vacancies cost nothing. Each method has its own limits, which are named as in r²SCAN. These are outer bounds, which ignore antisites, the host's other compounds and any that the guest would form. A relaxation volume is by how much the defect would swell the crystal at a fixed shape (which the bulk modulus also assumes), and directions are on the conventional cell's three axes.", "known_errors": "Against measurements, the main method's activation energies with equilibrium vacancies, taken at a pure element's chemical potential or midway between the two and not at these records' narrower limits, were 51% off on average (2.25 eV, and at worst 101% too high, for Mo in MoSi₂) for 10 cases in TiC, ZrC, NbC, NiAl, MoSi₂, TiSi₂, CoSi₂ and TiN, and 9 were too high. That misses our mark for the values. The other functionals erred alike. The cell's size and the search's limits explain a part. The rest, which wasn't tested, is probably that real samples are off stoichiometry, and diffuse by clusters of defects or along boundaries. So diffusion in a real film may be many decades faster. The barrier wasn't checked apart from the other terms. In tests, a final mesh 1.6 times as dense moved 9 barriers by 0.01 eV on average (0.4% of their size, and 0.03 eV at most), and 21 vacancies' formation energies by 0.03 eV on average (1.4% of their size, and 0.13 eV at most). Cells of twice the size moved 14 barriers by 0.09 eV on average (3.0% of their size, and 0.39 eV at most), and 12 vacancies' formation energies by 0.07 eV on average (2.3% of their size, and 0.29 eV at most). VASP in our DFT code's place moved 7 barriers by 0.01 eV on average (0.3% of their size, and 0.02 eV at most), and 4 vacancies' formation energies by 0.01 eV on average (0.3% of their size, and 0.02 eV at most). The search can miss a lower path or form. Of 53 routes that a test searched again, twice as hard and with other potentials, 4 ended with a saddle or a resting form over 0.1 eV lower, and 2 with one that much higher, by up to 23% of the barrier. Binding energies are less sure in proportion. The denser mesh moved 7 of them by 0.03 eV on average (9% of their size, and 0.06 eV at most), and the larger cells moved 10 by 0.04 eV (10%, and 0.14 eV at most).", "doubts": ["Some of these results are doubtful; see the notes after them."], "host": {"name": "Pd₂Si", "structure": "Fe₂P type", "space_group": "P-62m (189)", "r²SCAN lattice constants, Å": [6.468, 6.468, 3.505], "r²SCAN bulk modulus, GPa": 194, "supercell": "108 sites, at least 11.2 Å from their images", "formation energy, eV per atom": {"r²SCAN": -0.69, "PBEsol": -0.76, "RPBE": -0.66, "optB86b-vdW": -0.67}, "r²SCAN mean Bader charges, e": {"Pd": -0.39, "Si": 0.78}, "r²SCAN chemical potentials, in eV from the pure elements'": {"Pd-rich": {"Pd": 0.0, "Si": -2.08}, "Si-rich": {"Pd": -1.04, "Si": 0.0}}}, "values": {"migration barrier, eV": {"r²SCAN": 1.37, "PBEsol": 1.35, "RPBE": 1.23, "optB86b-vdW": 1.29}, "vacancy's formation energy, eV": {"against pure Pd": {"r²SCAN": 1.58, "PBEsol": 1.71, "RPBE": 1.44, "optB86b-vdW": 1.64}, "Pd-rich": {"r²SCAN": 1.58, "PBEsol": 1.71, "RPBE": 1.44, "optB86b-vdW": 1.64}, "Si-rich": {"r²SCAN": 0.54, "PBEsol": 0.57, "RPBE": 0.45}}, "activation energy with equilibrium vacancies, eV": {"Pd-rich": {"r²SCAN": 2.58, "PBEsol": 2.89, "RPBE": 2.33, "optB86b-vdW": 2.68}, "Si-rich": {"r²SCAN": 1.54, "PBEsol": 1.75, "RPBE": 1.33, "optB86b-vdW": 1.67}}, "binding energy of the lowest pair, eV": {"r²SCAN": 0.37, "PBEsol": 0.17, "RPBE": 0.35, "optB86b-vdW": 0.24}, "activation energy at a fixed concentration of vacancies, eV": {"r²SCAN": 1.01, "PBEsol": 1.18, "RPBE": 0.88, "optB86b-vdW": 1.05}, "the path's highest hop that moves the guest": {"in which": "an atom of Pd moves 2.53 Å and the guest moves 1.68 Å", "its top over the lowest pair, eV": {"r²SCAN": 1.37, "PBEsol": 1.35, "RPBE": 1.23, "optB86b-vdW": 1.29}}, "directions": "That barrier is for travel within the (0 0 1) plane or any equivalent. A vacancy that goes further than 5.1 Å from the guest wasn't tried, and might open more directions at that barrier.", "migration barrier in all three dimensions (an upper bound), eV": {"r²SCAN": 1.81, "PBEsol": 1.76, "RPBE": 1.7, "optB86b-vdW": 1.68}}, "rates": {"about": "Each is log₁₀ of a rate in s⁻¹, as ν exp(−E/kT) with that functional's energy. ν is 2.6 THz, the frequency in a sine-shaped well of the limiting hop's r²SCAN height, length and mass. That leaves out the entropy and the number of equivalent hops, which can add two or more decades, and an error of 0.1 eV is 0.75 decades at 400 °C.", "one pair's passages over the highest saddle": {"100 °C": {"r²SCAN": -6.1, "PBEsol": -5.8, "RPBE": -4.2, "optB86b-vdW": -5.0}, "400 °C": {"r²SCAN": 2.1, "PBEsol": 2.3, "RPBE": 3.2, "optB86b-vdW": 2.7}, "800 °C": {"r²SCAN": 6.0, "PBEsol": 6.1, "RPBE": 6.6, "optB86b-vdW": 6.3}}}, "the lowest form, in r²SCAN": {"form": "The guest lies off the sites, 1.76 Å from the nearest. Empty or shared sites: Si (1.8 Å from the guest), Si (1.8 Å from the guest), Pd (1.8 Å from the guest), Pd (2.0 Å from the guest). An atom of Si (2.8 Å from the guest) lies off the sites, 2.36 Å from an atom of Pd. An atom of Si (2.8 Å from the guest) lies off the sites, 2.36 Å from an atom of Pd.", "guest's nearest atoms' distances, Å": {"Pd": [2.66, 2.71, 2.71, 2.93, 2.93, 3.0, 3.0], "Si": [2.8, 2.8]}, "guest's Bader charge, e": 0.65, "guest's Bader volume, Å³": 18.4, "guest's moment, μB": 0.0, "relaxation volume, Å³": 8.2, "atoms around the guest (x y z from it, Å)": "Pd -1.72 2.04 0.00; Pd 1.39 -1.52 -1.76; Pd 1.39 -1.52 1.76; Si -0.09 0.26 2.79; Si -0.09 0.26 -2.79; Pd -2.33 -0.11 -1.77; Pd -2.33 -0.11 1.77; Pd 0.69 2.36 -1.72; Pd 0.69 2.36 1.72; Si 3.10 -1.61 0.00"}, "the highest saddle, in r²SCAN": {"on a hop in which": "an atom of Pd moves 2.53 Å and the guest moves 1.68 Å", "guest's nearest atoms' distances, Å": {"Pd": [2.57, 2.73, 2.74, 2.75, 2.91, 2.92, 3.22, 3.34], "Si": [2.77, 2.91, 2.99, 3.04, 3.14]}, "guest's Bader charge, e": 0.76, "guest's Bader volume, Å³": 15.6, "guest's moment, μB": 0.0, "relaxation volume, Å³": 9.5, "atoms around the guest (x y z from it, Å)": "Pd 2.21 -0.74 1.10; Pd -1.68 -1.15 1.82; Pd -1.70 -1.15 -1.81; Pd 2.16 0.22 -1.69; Si -2.76 0.27 0.00; Pd -1.68 1.75 1.61; Si 0.65 -1.58 -2.36; Pd -1.66 1.76 -1.63; Si 0.75 2.25 -1.82; Si 0.68 2.32 1.85; Si 0.60 -1.58 2.64; Pd -0.78 -3.13 -0.04; Pd 2.42 2.30 0.16"}, "path": {"about": "Energies here are r²SCAN's with the quicker settings, over form A, which is the lowest with the final ones. These hops can be repeated without end, and each round advances the guest by 3.23 Å along [1 1 0] on average.", "forms": {"A": {"energy, eV": 0.0, "form": "The guest lies off the sites, 1.76 Å from the nearest. Empty or shared sites: Si (1.8 Å from the guest), Si (1.8 Å from the guest), Pd (1.8 Å from the guest), Pd (2.0 Å from the guest). An atom of Si (2.8 Å from the guest) lies off the sites, 2.36 Å from an atom of Pd. An atom of Si (2.8 Å from the guest) lies off the sites, 2.36 Å from an atom of Pd."}, "B": {"energy, eV": 0.45, "form": "The guest is on a site of Pd, 0.21 Å from its centre. Empty site: Pd (2.6 Å from the guest)."}, "C": {"energy, eV": 0.31, "form": "The guest is on a site of Pd, 0.34 Å from its centre. Empty site: Pd (3.2 Å from the guest)."}}, "hops": [{"from": "A", "to": "B", "in which": "an atom of Pd moves 2.53 Å and the guest moves 1.68 Å", "top, eV": 1.38}, {"from": "B", "to": "A", "in which": "an atom of Pd moves 2.53 Å and the guest moves 1.68 Å", "top, eV": 1.38}, {"from": "A", "to": "C", "in which": "an atom of Pd moves 3.94 Å and the guest moves 1.42 Å", "top, eV": 1.02}, {"from": "C", "to": "A", "in which": "the guest moves 1.64 Å", "top, eV": 0.32}]}, "notes_on_the_results": {"doubts": ["The host's atoms are arranged otherwise in the lowest pair than round the lone vacancy. The other methods take r²SCAN's choice for each, which may itself make their binding energies differ."]}, "run_times": ["r²SCAN relaxation of the perfect supercell, in our DFT code (108 atoms): 83 s on 16 vCPUs (AMD EPYC).", "r²SCAN single points at the full cutoff, on the fine mesh with a search for lower electronic states, and on the coarse mesh, in our DFT code, 6 runs (107 to 108 atoms): 28 to 35 s each on one H100.", "single points in PBEsol, RPBE, optB86b-vdW, in our DFT code, 4 runs (107 to 108 atoms): 10 to 20 s each on one H100.", "relaxations of a reference crystal or molecule in each functional, in our DFT code, 8 runs (1 to 9 atoms): 5 to 43 s each on 8 vCPUs (AMD EPYC, Intel Xeon).", "a search for forms and paths with the learned potential PET-OMat-S 1.0, which only proposes structures (107 atoms): 844 s on 8 vCPUs (AMD EPYC).", "a stretch of the search for the lowest path, which is many r²SCAN relaxations and elastic bands, in our DFT code (107 atoms): 314 s on one H100.", "a search for single sites' forms with the learned potential PET-OMat-S 1.0, which only proposes structures, 2 runs (107 to 108 atoms): 144 to 696 s each on 4 vCPUs (AMD EPYC, Intel Xeon).", "r²SCAN relaxations of one site, in our DFT code, 2 runs (107 to 108 atoms): 178 to 579 s each on 8 vCPUs (AMD EPYC 9755, Intel Xeon)."]}